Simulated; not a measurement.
{"what": "Decomposition of CHCCHCHCCH in the gas", "formula": "C6H4", "about": "The first step by which one uncharged molecule falls into two, in the gas, which competes with atomic layer deposition. Routes of several steps, chains of radicals, reactions between molecules and those on surfaces weren't searched, and any of them can be far faster. The molecule is a precursor, a co-reactant or a possible by-product of a cycle that deposits a conductor, and may never have been made. Formulas show which atoms are joined, and no multiple bonds.", "method": {"program": "The DFT code, in Gaussian basis sets, with all electrons and scalar relativity (X2C), but for the values that are marked as in plane waves.", "search": "The learned potential OrbMol-v2 searched each species' shapes, conformers and spins. It also ranked the breaking of every bond outside a ring, and the usual eliminations, in which an atom or group moves through a ring of up to six to another that then leaves. It sought the saddles of up to six with low products. DFT followed the loss of each ligand from a metal, and what the potential found likeliest of the rest. Retro-ene steps, those that break two bonds of a ring, and most within one alkyl group weren't searched.", "structures": "The lowest few forms of each low spin, and the saddles, were relaxed in PBE0-D3(BJ), which also gave the harmonic vibrations. That used x2c-TZVPPall on C and H, and the energies' basis on other atoms.", "energies": "Single points on those structures, each with a search for lower electronic states, in x2c-TZVPPall (quadruple zeta from K on) with added diffuse functions, and with no counterpoise correction. Open shells are unrestricted, and so is a singlet where that lowers it. Each species has the spin that is lowest in ωB97M-V, which is the main method, and a saddle has the molecule's. ωB97M(2) is a double hybrid, which can fail badly for a partly filled d shell.", "CCSD(T)": "On restricted Hartree–Fock orbitals, in x2c-TZVPPall, plus MP2's change on going to x2c-QZVPPall with added diffuse functions. Hf to Hg instead have cc-pwCVTZ-PP and cc-pwCVQZ-PP, with core potentials. The valence is correlated, with any shells just under it. It isn't extrapolated to a complete basis.", "plane_waves": "Four functionals that are used on metals' surfaces are shown for comparison, and enter no rate. They are PAW single points on the same structures and spins, with 10 Å or more between periodic images, and cutoffs centred on 510 or 570 eV. RPBE has no dispersion, and optB88-vdW is close kin to rev-vdW-DF2, so their agreement shows little.", "thermal_terms": "An ideal gas of rigid rotors with unscaled harmonic vibrations, in one conformer. The entropy of modes under about 100 cm⁻¹ is damped by Grimme's formula. All the methods share these terms, and the spin–orbit shift.", "charges_and_bond_orders": "Intrinsic charges come from the DFT code's own form of intrinsic atomic orbitals, and bond orders are Wiberg–Mayer indices in similar orbitals.", "rates": "A channel with a saddle has transition-state theory's rate, with no tunnelling. One without is a rough ceiling, as no path was calculated: the equilibrium constant, times the rate at which its products would rejoin at every collision of hard spheres 5 Å across. That ceiling and kT/h cap every channel. A barrier to rejoining, a change of spin or the need to line up can make the real rate lower by powers of ten. Each is then slowed to 100 Pa of N2 by Lindemann and Hinshelwood's formula, with strong collisions and harmonic states. They're forward rates alone, and an error of 10 kJ/mol changes one 8-fold at 300 °C. The shared entropies' error can be tenfold too, and isn't in the spread."}, "check_against_measurements": "On 36 measured main-group bond enthalpies (nearly all to H, halogens or alkyls, and none of them to Ga or In), ωB97M-V is off by a mean of 10 kJ/mol (3.1%), and passes the marks that were set beforehand. Against 5 measured rates of silanes' and aluminium alkyls' eliminations at high pressure, the rates were off by a mean factor of 18.1 in ωB97M-V, 19.8 in PBE0-D3(BJ) and 86.0 in r²SCAN-D4. As free-energy barriers, in ωB97M-V, 8 differences between them of over 0.2 eV (0.68 on average) were 29% off, and 100% had the right sign. So ωB97M-V missed our pass mark (tenfold, with differences under 50% off and 85% right in sign). No transition metal's rate was checked, nor the slowing at low pressure.", "searched": {"starts_of_the_molecule": 40, "channels_ranked_by_the_learned_potential": 6, "saddles_sought": 1, "saddles_that_it_found": 0}, "doubts": ["A molecule with a ring or a multiple bond often falls apart fastest by a shift of hydrogen, a retro-ene step or its ring's opening, which the total lacks.", "Some of these results are doubtful; see the notes after them."], "channels": [{"reaction": "CHCCHCHCCH → CHCCHCCCH + H", "how": "a covalent bond breaks", "products_less_the_molecule": {"enthalpy_at_298_K_kJ_per_mol": {"ωB97M-V": 429.1, "PBE0-D3(BJ)": 405.1, "r²SCAN-D4": 391.7, "ωB97M(2)": 436.6, "CCSD(T)": 433.6}, "agreement": "They agree on its sign, and span 45 kJ/mol, or 10% of ωB97M-V's.", "the_same_in_plane_waves": {"rev-vdW-DF2": 406.1, "r²SCAN+rVV10": 392.2, "optB88-vdW": 402.8, "RPBE": 383.2}, "PBE0-D3(BJ)_entropy_at_298_K_and_1_bar_J_per_mol_K": 136}, "ceiling_on_the_forward_rate_at_300_°C": {"log10_per_s_in_100_Pa_of_N2": {"ωB97M-V": -21.3, "PBE0-D3(BJ)": -19.1, "r²SCAN-D4": -17.9, "ωB97M(2)": -22.0, "CCSD(T)": -21.7}, "in_ωB97M-V": {"at_high_pressure": {"log10_per_s": -21.3, "Arrhenius_energy_kJ_per_mol": 431, "log10_of_the_prefactor_per_s": 18.0}, "log10_of_the_share_of_10_Pa_of_this_reactant_that_this_step_alone_would_split_at_equilibrium": -13.9}}}, {"reaction": "CHCCHCHCCH → CHCCHCHCC + H", "how": "a covalent bond breaks", "products_less_the_molecule": {"enthalpy_at_298_K_kJ_per_mol": {"ωB97M-V": 525.7, "PBE0-D3(BJ)": 519.2, "r²SCAN-D4": 509.5, "ωB97M(2)": 542.9, "CCSD(T)": 542.7}, "agreement": "They agree on its sign, and span 33 kJ/mol, or 6% of ωB97M-V's.", "the_same_in_plane_waves": {"rev-vdW-DF2": 516.9, "r²SCAN+rVV10": 508.8, "optB88-vdW": 511.1, "RPBE": 492.8}, "PBE0-D3(BJ)_entropy_at_298_K_and_1_bar_J_per_mol_K": 129}, "ceiling_on_the_forward_rate_at_300_°C": {"log10_per_s_in_100_Pa_of_N2": {"ωB97M-V": -30.6, "PBE0-D3(BJ)": -30.0, "r²SCAN-D4": -29.1, "ωB97M(2)": -32.1, "CCSD(T)": -32.1}, "in_ωB97M-V": {"at_high_pressure": {"log10_per_s": -30.6, "Arrhenius_energy_kJ_per_mol": 526, "log10_of_the_prefactor_per_s": 17.4}, "log10_of_the_share_of_10_Pa_of_this_reactant_that_this_step_alone_would_split_at_equilibrium": -18.5}}}, {"reaction": "CHCCHCHCCH → CHCCCCCH + H2", "how": "an elimination", "products_less_the_molecule": {"enthalpy_at_298_K_kJ_per_mol": {"ωB97M-V": 172.7, "PBE0-D3(BJ)": 171.6, "r²SCAN-D4": 149.6, "ωB97M(2)": 163.2, "CCSD(T)": 161.5}, "agreement": "They agree on its sign, and span 23 kJ/mol, or 13% of ωB97M-V's.", "the_same_in_plane_waves": {"rev-vdW-DF2": 136.4, "r²SCAN+rVV10": 150.8, "optB88-vdW": 132.6, "RPBE": 128.1}, "PBE0-D3(BJ)_entropy_at_298_K_and_1_bar_J_per_mol_K": 107}, "saddle": "In 48 tries the learned potential found no saddle that joins these, which doesn't show that there is none. It has no rate."}], "these_channels_together": {"conditions": "10 Pa of the vapour in 100 Pa of N2. In ωB97M-V at 300 °C the fastest is CHCCHCHCCH → CHCCHCCCH + H, which has only a ceiling. It's for single molecules, with no oligomer counted.", "fastest_of_them_at_300_°C": "the same in every method", "log10_of_the_ceiling_on_the_forward_rate_per_s": {"100 °C": {"ωB97M-V": -42.3, "PBE0-D3(BJ)": -39.0, "r²SCAN-D4": -37.1, "ωB97M(2)": -43.4, "CCSD(T)": -42.9}, "200 °C": {"ωB97M-V": -29.6, "PBE0-D3(BJ)": -27.0, "r²SCAN-D4": -25.5, "ωB97M(2)": -30.4, "CCSD(T)": -30.1}, "300 °C": {"ωB97M-V": -21.3, "PBE0-D3(BJ)": -19.1, "r²SCAN-D4": -17.9, "ωB97M(2)": -22.0, "CCSD(T)": -21.7}, "400 °C": {"ωB97M-V": -15.5, "PBE0-D3(BJ)": -13.6, "r²SCAN-D4": -12.6, "ωB97M(2)": -16.1, "CCSD(T)": -15.8}}, "spread_across_methods_in_powers_of_ten": {"100 °C": 6.3, "200 °C": 5.0, "300 °C": 4.1, "400 °C": 3.5}, "°C_at_which_the_ceiling_on_the_forward_rate_reaches_0.01_per_s": {"ωB97M-V": "over 800", "PBE0-D3(BJ)": 790, "r²SCAN-D4": 755, "ωB97M(2)": "over 800", "CCSD(T)": "over 800"}, "°C_at_which_CHCCHCHCCH → CHCCHCCCH + H_alone_would_split_1%_of_10_Pa_of_its_reactant_at_equilibrium": {"ωB97M-V": "over 800", "PBE0-D3(BJ)": "over 800", "r²SCAN-D4": "over 800", "ωB97M(2)": "over 800", "CCSD(T)": "over 800"}}, "species": [{"species": "CHCCHCHCCH", "spin_in_ωB97M-V": "singlet", "in_PBE0-D3(BJ)": {"bond_lengths_Å": {"C–H": [1.06, 1.08], "C–C": [1.2, 1.34, 1.41]}, "dipole_moment_D": 0.0, "highest_filled_level_eV": -6.9, "orbital_gap_eV": 5.08, "zero_point_energy_kJ_per_mol": 186.1, "entropy_at_298_K_J_per_mol_K": 316, "atoms_Å": "C 0.000 0.000 0.000; H 0.008 1.048 0.182; C -0.011 -1.184 -0.215; C -0.016 -2.578 -0.429; H 0.142 -3.212 0.437; C -0.205 -3.142 -1.634; H -0.362 -2.509 -2.501; C -0.210 -4.537 -1.848; C -0.220 -5.721 -2.063; H -0.228 -6.768 -2.246"}}, {"species": "CHCCHCCCH", "spin_in_ωB97M-V": "doublet", "in_PBE0-D3(BJ)": {"bond_lengths_Å": {"C–H": [1.06, 1.09], "C–C": [1.2, 1.23, 1.31, 1.42]}, "atoms_Å": "C 0.000 0.000 0.000; H 0.328 0.874 -0.509; C -0.382 -1.010 0.591; C -0.810 -2.067 1.237; C -1.135 -3.209 1.802; H -0.614 -4.121 1.503; C -2.134 -3.349 2.794; C -2.977 -3.505 3.638; H -3.724 -3.633 4.384"}}, {"species": "H", "spin_in_ωB97M-V": "doublet"}, {"species": "CHCCHCHCC", "spin_in_ωB97M-V": "doublet", "in_PBE0-D3(BJ)": {"bond_lengths_Å": {"C–C": [1.21, 1.27, 1.37, 1.38, 1.39], "C–H": [1.06, 1.08, 1.09]}, "atoms_Å": "C 0.000 0.000 0.000; C 0.426 0.063 1.197; C 1.067 0.101 2.407; H 1.229 -0.822 2.959; C 1.515 1.284 2.960; H 1.360 2.206 2.410; C 2.158 1.354 4.193; C 2.716 1.434 5.262; H 3.208 1.500 6.204"}}, {"species": "CHCCCCCH", "spin_in_ωB97M-V": "singlet", "in_PBE0-D3(BJ)": {"bond_lengths_Å": {"C–H": [1.06], "C–C": [1.21, 1.35]}, "atoms_Å": "C 0.000 0.000 0.000; H -0.251 0.927 -0.458; C 0.285 -1.051 0.519; C 0.605 -2.232 1.102; C 0.891 -3.289 1.625; C 1.211 -4.470 2.207; C 1.495 -5.521 2.726; H 1.746 -6.448 3.184"}}, {"species": "H2", "spin_in_ωB97M-V": "singlet", "in_PBE0-D3(BJ)": {"bond_lengths_Å": {"H–H": [0.74]}, "atoms_Å": "H 0.000 0.000 0.000; H -0.017 0.678 -0.309"}}], "relaxed_again_in_plane_waves": {"method": "From the same search, relaxed in rev-vdW-DF2 with the spin held, and with vibrations by finite differences. Its entropy is harmonic, at 1 bar, with softer modes raised to 50 cm⁻¹.", "species": [{"species": "CHCCHCHCCH", "in_rev-vdW-DF2": {"spin": "singlet", "entropy_at_298_K_J_per_mol_K": 321, "wavenumbers_cm⁻¹_(imaginary_as_negative)": "114 124 233 338 495 499 515 587 588 626 628 829 923 1010 1035 1250 1274 1584 2110 2138 3053 3063 3385 3385"}}]}, "notes_on_the_results": {"doubts": ["The total lacks CHCCHCHCCH → CHCCCCCH + H2, which has no rate but may be faster."]}, "run_times": ["search over shapes, conformers and spins, with the learned potential OrbMol-v2, 5 runs (2 to 10 atoms): 13 to 48 s each on 4 vCPUs (AMD EPYC, Intel Xeon).", "rev-vdW-DF2 relaxations and vibrations in plane waves, in the DFT code (10 atoms): 1,769 s on 8 vCPUs (Intel Xeon).", "single points in four functionals in plane waves, in the DFT code, in which at least one calculation stopped for want of memory, 3 runs (8 to 10 atoms): 61 to 80 s each on 8 vCPUs (AMD EPYC).", "single points in four functionals in plane waves, in the DFT code, 3 runs (8 to 10 atoms): 71 to 165 s each on 16 vCPUs (AMD EPYC, Intel Xeon).", "PBE0-D3(BJ) relaxations and vibrations, in the DFT code, 6 runs (1 to 10 atoms): 3 to 263 s each on 4 vCPUs (AMD EPYC, Intel Xeon).", "single points in four functionals, with PBE0's charges and bond orders, in the DFT code, 6 runs (1 to 10 atoms): 4 to 183 s each on 4 vCPUs (AMD EPYC, Intel Xeon).", "survey of the ways to fall apart, with the learned potential OrbMol-v2 (10 atoms): 31 s on 4 vCPUs (Intel Xeon).", "CCSD(T) in a triple-zeta basis, and MP2 in a quadruple-zeta one, in the DFT code, 4 runs (8 to 10 atoms): 36 to 213 s each on 8 vCPUs (AMD EPYC, Intel Xeon).", "single points in four functionals in plane waves, in the DFT code, 4 runs (1 to 9 atoms): 44 to 177 s each on 8 vCPUs (AMD EPYC).", "CCSD(T) in a triple-zeta basis, and MP2 in a quadruple-zeta one, in the DFT code, 2 runs (1 to 2 atoms): 2 to 3 s each on 4 vCPUs (AMD EPYC).", "search for a saddle point, with the learned potential OrbMol-v2 (10 atoms): 150 s on 4 vCPUs (Intel Xeon)."]}